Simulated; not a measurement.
{"formula": "C18H28N4O2S2Si", "space_group": "P-1", "property": "orbital make-up of the electronic states", "method": {"name": "r²SCAN+rVV10, with Löwdin's projections of the states", "program": "our DFT code", "known_error": "In our tests on 61 crystals, our DFT code and VASP agreed within 0.05 eV on a centre and 1 point on a share nine times in ten, but another choice of orbitals often changes a share by 10 to 60% of itself, and typically moves a centre by 0.1 eV, or by 0.3 for an early metal's d and 0.7 for a metal's p."}, "notes": ["Our DFT code projects the states on free atoms' orbitals, made orthogonal by Löwdin's method, and our own script averages over energy, so counts and shares are approximate.", "A shell's centre is the mean energy of the middle 80% of its filled states, over all its element's atoms, and its marks are the means around their 10% and 90% points. Its count includes its share of the bonds, so a formally empty shell has one too.", "What a shell has below the lowest energy that is counted, as in the 2s bands of N, O and F, is left out, so its count can be short.", "Energies are from the valence-band top, and states are counted down to −12 eV. A shell may have gaps between its marks, so its centre is a mean and needn't be a level. Weight in a distant band can pull a mark far out, and the centre too.", "The shares of the highest filled and the lowest empty state are means over any states that are degenerate with them. Those within 0.3 eV can differ, since a flatter band nearby can outweigh that state.", "The rest of the states lies in shells that aren't named, such as most elements' outer s, or in no orbital, as between the atoms.", "The remaining notes are on the crystal's structure and ground state.", "In a crystal of molecules, the gap in r²SCAN+rVV10 was typically 35 to 45% narrower than by G₀W₀ in our tests."], "values": {"filled_shells": {"N 2p": {"electrons_per_atom": 3.8, "centre_eV": -4.41, "lower_mark_eV": -9.4, "upper_mark_eV": -0.5}, "H 1s": {"electrons_per_atom": 0.7, "centre_eV": -4.82, "lower_mark_eV": -8.4, "upper_mark_eV": -2.7}, "Si 3p": {"electrons_per_atom": 1.3, "centre_eV": -7.46, "lower_mark_eV": -9.6, "upper_mark_eV": -3.4}, "C 2p": {"electrons_per_atom": 2.8, "centre_eV": -4.75, "lower_mark_eV": -7.8, "upper_mark_eV": -2.1}, "O 2p": {"electrons_per_atom": 4.7, "centre_eV": -4.62, "lower_mark_eV": -9.5, "upper_mark_eV": -1.4}, "S 3p": {"electrons_per_atom": 4.3, "centre_eV": -1.85, "lower_mark_eV": -5.6, "upper_mark_eV": -0.3}}, "shares_within_0.3_eV_of_the_valence_band_top_percent": {"C 2p": 38, "N 2p": 27, "S 3p": 21, "O 2p": 10, "H 1s": 2, "the rest": 2}, "shares_within_0.3_eV_of_the_conduction_band_bottom_percent": {"C 2p": 61, "N 2p": 17, "H 1s": 8, "O 2p": 7, "S 3p": 1, "Si 3p": 1, "the rest": 5}, "shares_of_the_highest_filled_state_percent": {"C 2p": 38, "N 2p": 26, "S 3p": 23, "O 2p": 10, "H 1s": 2, "the rest": 2}, "shares_of_the_lowest_empty_state_percent": {"C 2p": 61, "N 2p": 17, "H 1s": 9, "O 2p": 7, "Si 3p": 1, "the rest": 5}}, "structure": {"cell": {"a": 6.852, "b": 8.578, "c": 9.112, "alpha": 75.25, "beta": 86.02, "gamma": 81.94}, "sites": [["N", "2i", 0.1375, 0.8166, 0.1194], ["N", "2i", 0.1278, 0.9499, 0.8214], ["H", "2i", -0.0135, 0.5872, 0.8401], ["H", "2i", -0.0048, 0.1587, 0.5637], ["H", "2i", 0.1916, 0.655, 0.6385], ["H", "2i", 0.1973, 0.1825, 0.7623], ["H", "2i", 0.1886, 0.0374, 0.4912], ["H", "2i", 0.2164, 0.2375, 0.494], ["H", "2i", 0.3296, 0.4505, 0.0397], ["H", "2i", 0.3153, 0.8295, 0.5889], ["H", "2i", 0.3518, 0.3781, 0.8714], ["H", "2i", 0.3886, 0.6702, 0.7455], ["H", "2i", 0.4834, 0.2664, 0.03], ["H", "2i", 0.476, 0.8552, 0.3448], ["H", "2i", 0.5056, 0.0175, 0.839], ["H", "2i", 0.4806, 0.0658, 0.3209], ["Si", "1a", 0, 0, 0], ["C", "2i", 0.0183, 0.2968, 0.1327], ["C", "2i", 0.1216, 0.8075, 0.7927], ["C", "2i", 0.1772, 0.2465, 0.0493], ["C", "2i", 0.1549, 0.128, 0.5571], ["C", "2i", 0.205, 0.7057, 0.215], ["C", "2i", 0.2354, 0.0764, 0.7167], ["C", "2i", 0.2603, 0.7397, 0.6831], ["C", "2i", 0.3441, 0.3425, 0.9958], ["C", "2i", 0.4591, 0.0387, 0.7228], ["O", "2i", 0.1954, 0.1071, 0.0127], ["S", "2i", 0.2981, 0.5556, 0.3445]], "relaxed_in": "r²SCAN+rVV10", "starting_structure": "a measured one from the Crystallography Open Database"}, "ground_state": {"method": "r²SCAN+rVV10", "program": "our DFT code", "energy_above_hull_meV_per_atom": 172, "magnetic_order": "none"}, "notes_on_the_results": {"notes": ["The remaining notes are on the crystal's structure and ground state.", "Its volume ends 6% smaller than in the measured structure from which it began. The calculation leaves out thermal and zero-point expansion."]}, "run_times": {"this_property": ["Our DFT code, r²SCAN+rVV10 single point with density of states (55 atoms, 36 k-points, 392-point k-mesh for the density of states): 89 s on 16 vCPUs (AMD EPYC)."]}}